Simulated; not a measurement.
{"property": "migration barrier of a dopant or an impurity", "host": "InGaZnO4", "host_structure": "ordered crystalline", "guest": "V", "defect": "interstitial V", "charge": 2, "unpaired_electrons": 3, "choice_of_charge": "A rough first look in r²SCAN tried the charges +5, +4, +3 and +2. This one was taken as the lowest of those over part of the gap. It needn't be the stable one at a given Fermi level.", "definition": "The highest point of the lowest path that was found on which the guest can travel without end in at least one direction, counted from the defect's lowest form (a form is a relaxed local minimum), at a fixed charge and spin. As for diffusion in equilibrium, the path needn't pass through that form, though a guest that starts there has to get out of it first. The guest may take a host atom's site while that atom stays beside it (within 3.3 Å for the lowest form, unless the path has a lower one, and about 4.6 Å on the way, or 0.3 Å more in the larger cell). It leaves out the energy to form the defect, and any trapping at others.", "method": "Plane-wave PAW DFT in our DFT code, on the host's r²SCAN lattice, with the supercell fixed and all atoms free. Forms were relaxed from many starts and joined by climbing-image elastic bands, in r²SCAN at 420 eV, in 84 sites with one mean-value k-point. The search then went on from its low forms and hops in 252 sites with one mean-value k-point. In all it took 400 relaxations and 302 bands in r²SCAN. r²SCAN's barrier is from single points on the deciding structures, at 520 eV with 2×2×2 k-points. HSE06's adds to each of those the change from r²SCAN to HSE06 in the 84-site cell, where both relaxed the forms and the bands. HSE06 had no search of its own. The number of unpaired electrons was held, and a path on which it changes could be lower. A charged cell has a uniform background, and no correction, which would nearly cancel in a barrier. There is no zero-point, thermal, spin–orbit or added dispersion term.", "known_errors": "Against measured barriers of interstitials, r²SCAN missed 13 in covalent semiconductors, mostly silicon, by 0.11 eV on average (at worst 0.75 too low); 5 of H, Li and He in TiO₂, SnO₂ and In₂O₃ by 0.42 eV on average (at worst 1.15 too low); and 10 loosely measured ones, most in nitrides, by 0.43 eV on average (at worst 1.15 too low). HSE06 did about as well. None was of a halogen or in HfO₂, ZrO₂ or Al₂O₃, and a measured barrier can include trapping or be along a harder direction. The search can miss a lower form or path. A second one, with other random starts and twice the effort, moved 3 of 97 barriers by over 0.1 eV. VASP, on the same structures, came within 0.02 eV of 18 r²SCAN barriers of closed-shell defects in hosts with a gap, on average, and 0.11 at worst.", "doubts": ["Some of these results are doubtful; see the notes after them."], "migration_barrier_eV": {"r2SCAN": 1.05, "HSE06": 0.99}, "r2SCAN_barrier_is_for_travel": "along [0 1 0]", "directions": {"about": "These are r²SCAN's as relaxed, and those by extent count from form A. Directions and planes are in the conventional cell, and stand for their equivalents, which together may span more dimensions than one path does. All but the lowest had a lighter search, and so are upper bounds.", "r2SCAN_barriers_by_extent_of_travel_eV": {"along [0 1 0]": 1.11}, "if_it_never_rests_on_a_host_site": {"r2SCAN_barrier_eV": 0.71, "from_a_form_whose_r2SCAN_energy_is_eV": 0.4, "which_is": "V between the sites. Nearest to the guest are 6 O at 2.07 to 2.08 Å."}}, "path": {"about": "Structures and energies here are r²SCAN's as relaxed, before the final single points, and energies count from form A. A letter stands for all of a form's copies by symmetry, and a hop may be taken either way. Up to five of the lowest forms are listed, with those on the path. Other atoms than those named may lie well off their sites.", "forms": {"A": {"r2SCAN_energy_eV": 0.0, "is": "V on a site of Zn, with a displaced Zn atom 2.7 Å from it. Nearest to the guest are 5 O at 1.87 to 2.11 Å."}, "B": {"r2SCAN_energy_eV": 0.1, "is": "V on a site of Zn, with a displaced Zn atom 2.7 Å from it. Nearest to the guest are 5 O at 1.87 to 2.11 Å."}, "C": {"r2SCAN_energy_eV": 0.4, "is": "V between the sites. Nearest to the guest are 6 O at 2.07 to 2.08 Å."}, "D": {"r2SCAN_energy_eV": 0.44, "is": "V between the sites. Nearest to the guest are 6 O at 2.05 to 2.22 Å, 2 Zn at 2.47 Å and 1 Ga at 2.49 Å."}, "E": {"r2SCAN_energy_eV": 0.44, "is": "V between the sites. Nearest to the guest are 6 O at 2.13 to 2.14 Å, 4 Zn at 2.62 Å and at least 2 Ga at 2.62 Å."}, "F": {"r2SCAN_energy_eV": 0.53, "is": "V between the sites. Nearest to the guest are 6 O at 2.06 to 2.22 Å, 1 Zn at 2.48 Å and 2 Ga at 2.49 to 2.50 Å."}, "G": {"r2SCAN_energy_eV": 0.62, "is": "V between the sites. Nearest to the guest are 3 O at 1.94 to 1.97 Å and 3 O at 2.18 to 2.20 Å."}, "H": {"r2SCAN_energy_eV": 0.63, "is": "V between the sites. Nearest to the guest are 5 O at 1.90 to 2.13 Å."}, "I": {"r2SCAN_energy_eV": 0.66, "is": "V between the sites. Nearest to the guest are 4 O at 1.91 to 1.99 Å."}, "J": {"r2SCAN_energy_eV": 0.84, "is": "V between the sites. Nearest to the guest are 4 O at 1.86 to 1.96 Å."}, "K": {"r2SCAN_energy_eV": 0.97, "is": "V between the sites. Nearest to the guest are 5 O at 1.98 to 2.20 Å."}, "L": {"r2SCAN_energy_eV": 1.08, "is": "V between the sites. Nearest to the guest are 3 O at 1.91 to 1.96 Å and 1 O at 2.23 Å."}}, "hops": [{"hop": 1, "between": ["G", "F"], "largest_moves": "O by 0.5 Å, O by 0.5 Å and V by 0.5 Å", "r2SCAN_energies_along_it_eV": [0.62, 0.69, 0.73, 0.62, 0.53]}, {"hop": 2, "between": ["G", "H"], "largest_moves": "O by 0.5 Å", "r2SCAN_energies_along_it_eV": [0.62, 0.65, 0.65, 0.64, 0.63]}, {"hop": 3, "between": ["H", "K"], "largest_moves": "O by 0.4 Å and V by 0.4 Å", "r2SCAN_energies_along_it_eV": [0.63, 0.69, 0.76, 0.97, 0.97]}, {"hop": 4, "between": ["J", "K"], "largest_moves": "V by 0.9 Å", "r2SCAN_energies_along_it_eV": [0.84, 0.98, 1.11, 1.02, 0.97], "is_the_highest": true, "its_moments_or_occupations_change_on_the_way": true}, {"hop": 5, "between": ["L", "J"], "largest_moves": "V by 0.4 Å", "r2SCAN_energies_along_it_eV": [1.08, 1.09, 1.02, 0.87, 0.84]}, {"hop": 6, "between": ["I", "L"], "largest_moves": "V by 0.8 Å", "r2SCAN_energies_along_it_eV": [0.66, 0.84, 0.84, 1.09, 1.08]}], "a_sequence_of_hops_that_repeats": [1, 2, 3, 4, 5, 6, 6, 5, 4, 3, 2, 1], "at_the_highest_saddle": "Nearest to the guest are 3 O at 1.96 to 1.99 Å and 1 O at 2.23 Å."}, "other_spins_with_energies_over_this_lowest_form": [{"unpaired_electrons": 1, "lowest_form_eV": {"r2SCAN": 0.01}, "top_of_its_path_eV": {"r2SCAN": 1.17}}], "r2SCAN_as_relaxed_by_sites_in_the_supercell_eV": {"84": 0.99, "252": 1.11, "84, for the larger cell's form and saddle": 0.99}, "structures": {"about": "The cells are the host's r²SCAN ones. The atoms are those within 4.5 Å of the guest, in Å from it, as r²SCAN relaxed them. The saddle needn't lie beside the lowest form.", "space_group": "P2/m (10)", "conventional_cell_ang": [[5.758, 0.0, 0.0], [0.0, 3.296, 0.0], [-2.003, 0.0, 8.598]], "supercell_ang": [[7.76, 9.887, -8.598], [7.76, -9.887, -8.598], [-9.513, 9.887, -8.598]], "lowest_form": ["V 0.00 0.00 0.00", "O -1.02 -1.55 0.18", "O 1.92 0.05 0.12", "O -1.04 1.63 0.16", "O 0.01 0.08 -2.03", "O -0.13 0.06 2.11", "Zn -1.01 1.76 -1.79", "Ga -1.04 -1.61 2.48", "Zn 1.90 0.05 2.51", "Ga -1.03 1.72 2.51", "Zn -0.01 -3.28 -0.15", "Ga 2.90 -1.62 -0.07", "Ga -2.92 -1.59 -0.06", "Ga 2.90 1.72 -0.06", "Ga -3.04 1.71 0.08", "Zn 0.06 3.51 -0.01", "In -0.96 -1.59 -3.12", "In 1.95 0.06 -3.11", "O 1.95 -3.24 0.13", "O 2.86 -1.58 -2.00", "O -2.88 -1.56 -2.00", "O -2.85 -1.59 2.05", "O 0.02 -3.22 -2.12", "O -3.85 0.03 0.18", "O -0.12 -3.21 2.16", "O 2.85 1.71 -1.99", "O 2.88 -1.58 2.06", "O -2.94 1.72 -1.92", "O 1.99 3.37 0.14", "O -2.85 1.71 2.07", "O 2.88 1.70 2.05", "O 0.01 3.36 -2.07", "O -0.14 3.34 2.13", "Zn 1.86 -3.23 2.47"], "highest_saddle": ["V 0.00 0.00 0.00", "O -1.60 -1.14 0.10", "O -0.23 0.63 -1.86", "O 1.82 0.80 -0.03", "O 0.44 -0.73 2.06", "O -1.26 2.10 0.35", "In -0.65 1.09 2.24", "O 1.32 -2.26 0.04", "Zn -1.50 -1.04 -1.95", "Ga 1.68 0.79 -2.01", "In 2.52 -0.86 1.27", "In -0.53 -2.61 1.29", "Zn -1.33 2.32 -1.73", "O 2.48 -0.91 -2.16", "O -0.36 -2.60 -2.23", "Ga 1.48 -2.51 -1.89", "O 0.69 2.63 2.39", "In 2.50 2.43 1.21", "O -2.67 0.72 2.48", "In -3.40 -0.94 1.20", "O 2.49 2.46 -2.15", "O -3.43 -0.92 -2.09", "O 3.41 0.78 2.37", "In -0.40 4.05 1.16", "O -2.43 -2.55 2.38", "In -3.36 2.37 1.15", "O 1.52 4.03 0.07", "O 1.45 0.76 -4.00", "O -4.29 0.73 0.08", "O -1.27 -0.87 -4.08", "Zn 0.49 -0.90 4.27", "O -0.60 0.81 4.34", "O -1.44 -4.24 0.22", "O 4.38 -0.91 0.21"]}, "notes_on_the_results": {"doubts": ["In r²SCAN a form with the displaced host atom further from the guest, or the host further rearranged, lies up to 0.3 eV below the lowest compact form. It isn't the zero here, so the barrier may be too low by that much, or the defect may break up before it travels.", "At the lowest form or the saddle a carrier is only weakly bound, and spreads over much of the supercell."]}, "warnings_in_any_run_including_those_set_aside": {"cutoff_below_recommended": "The cutoff of 420 eV is below the recommended 500 eV.", "changed_orbitals": "An atom's p, d or f electrons moved to other orbitals or atoms between two SCF runs.", "changed_spin": "The magnetic moment of an atom or the cell changed by 0.3 Bohr magnetons between two SCF runs.", "neb_electronic_states": "The barrier may be based on energies from two different electronic states.", "barrier_in_doubt": "The path is highest at an end point, so it has no barrier, to the accuracy of force_tolerance.", "neb_end_point": "The last end point is at least 0.037 eV higher than another geometry on the same side of the energy maximum, so the barrier from this end point is underestimated.", "lost_moment": "An atom or the cell lost its initial magnetic moment.", "gap_may_close": "The band gap may be spurious or overestimated because this calculation uses exact exchange with too few k-points."}, "run_times": ["a first look at one charge, with several r²SCAN relaxations side by side, in our DFT code (85 atoms): 673 s on 16 vCPUs (AMD EPYC).", "a stretch of the search, which is many r²SCAN relaxations and elastic bands, in our DFT code, 15 runs (85 atoms): 2,120 to 6,933 s each on 16 vCPUs (AMD EPYC).", "r²SCAN single point, in our DFT code, 6 runs (85 atoms): 20 to 31 s each on 16 vCPUs (AMD EPYC).", "a stretch of the search, which is many r²SCAN relaxations and elastic bands, in our DFT code, 10 runs (253 atoms): 3,443 to 8,911 s each on 32 vCPUs (AMD EPYC, Intel Xeon).", "r²SCAN single point, at the higher cutoff and on the finer mesh, in our DFT code, 9 runs (253 atoms): 482 to 1,178 s each on 16 vCPUs (AMD EPYC).", "relaxations in r²SCAN and then in HSE06, in our DFT code, 4 runs (85 atoms): 221 to 271 s each on 16 vCPUs (AMD EPYC).", "elastic bands in r²SCAN and then in HSE06, with their ends' relaxations, in our DFT code, 5 runs (85 atoms): 1,371 to 4,217 s each on 16 vCPUs (AMD EPYC).", "HSE06 single point, in our DFT code, 2 runs (85 atoms): 108 to 166 s each on 16 vCPUs (AMD EPYC)."]}